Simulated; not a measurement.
{"title": "Diffusion of Sb through NbSi₂, by Si vacancies", "series": ["Guests in NbSi₂, on the Si site", "Sb in silicides, on a non-metal's site"], "method": "Plane-wave PAW DFT in our DFT code, in a neutral periodic cell of the ideal crystal, of fixed size, at 0 K, with no zero-point energy or spin–orbit coupling. The learned potential PET-OMat-S 1.0 proposed starting structures, and gives none of the values. r²SCAN relaxed them with quicker settings: a 2×2×2 k-mesh, a smearing of 0.2 eV, coarser grids, larger cores for a host's late metals, and plane waves that fade out around 390 eV. r²SCAN's energies are single points at those structures, on a 5×5×5 mesh (interpolated from a coarser one) with that cutoff at 390 eV and a search for lower electronic and magnetic states, and are extrapolated from a smearing of 0.1 eV to none. PBEsol, RPBE and optB86b-vdW gave single points on the coarse mesh, with spin only where r²SCAN has moments and with those structures stretched to each one's own lattice, and take r²SCAN's correction for the mesh.", "search": "The potential found 26 forms and tried 75 paths between them. r²SCAN then made 16 relaxations, screened the saddles that could matter by single points, and made 13 climbing-image elastic bands, from bent starts. No saddle's vibrations were calculated. The search allows one vacancy, within 5.5 Å of the guest, and at most one host atom on a wrong site, so it leaves out clusters of vacancies. This is diffusion through the perfect lattice, while in a real film grain boundaries are often much faster.", "definitions": "The migration barrier is the highest saddle of the lowest path found on which the guest can travel without end, over the defect's lowest form. The pair has to travel as a whole, so the vacancy must also get round the guest, or leave it and come back. A binding energy is positive where the two attract. The activation energies are the highest saddle over the lone guest on its site, with and without the cost of making the vacancy, and hold at low temperature while few guests are paired. But where a vacancy costs less than the binding energy, most guests on these sites are paired in equilibrium, so the one with equilibrium vacancies counts from the pair, and equals the migration barrier. Clusters aren't allowed for. A guest that prefers another sort of site has to pay that difference too. A removed host atom goes to a reservoir at either of two limits. Each is where the host meets that pure element (body-centred cubic Nb; diamond-cubic Si) or, if that comes first, where the other element's vacancies cost nothing. Each method has its own limits, which are named as in r²SCAN. These are outer bounds, which ignore antisites, the host's other compounds and any that the guest would form. A relaxation volume is by how much the defect would swell the crystal at a fixed shape (which the bulk modulus also assumes), and directions are on the conventional cell's three axes.", "known_errors": "Against measurements, the main method's activation energies with equilibrium vacancies, taken at a pure element's chemical potential or midway between the two and not at these records' narrower limits, were 51% off on average (2.25 eV, and at worst 101% too high, for Mo in MoSi₂) for 10 cases in TiC, ZrC, NbC, NiAl, MoSi₂, TiSi₂, CoSi₂ and TiN, and 9 were too high. That misses our mark for the values. The other functionals erred alike. The cell's size and the search's limits explain a part. The rest, which wasn't tested, is probably that real samples are off stoichiometry, and diffuse by clusters of defects or along boundaries. So diffusion in a real film may be many decades faster. The barrier wasn't checked apart from the other terms. In tests, a final mesh 1.6 times as dense moved 9 barriers by 0.01 eV on average (0.4% of their size, and 0.03 eV at most), and 21 vacancies' formation energies by 0.03 eV on average (1.4% of their size, and 0.13 eV at most). Cells of twice the size moved 14 barriers by 0.09 eV on average (3.0% of their size, and 0.39 eV at most), and 12 vacancies' formation energies by 0.07 eV on average (2.3% of their size, and 0.29 eV at most). VASP in our DFT code's place moved 7 barriers by 0.01 eV on average (0.3% of their size, and 0.02 eV at most), and 4 vacancies' formation energies by 0.01 eV on average (0.3% of their size, and 0.02 eV at most). The search can miss a lower path or form. Of 53 routes that a test searched again, twice as hard and with other potentials, 4 ended with a saddle or a resting form over 0.1 eV lower, and 2 with one that much higher, by up to 23% of the barrier. Binding energies are less sure in proportion. The denser mesh moved 7 of them by 0.03 eV on average (9% of their size, and 0.06 eV at most), and the larger cells moved 10 by 0.04 eV (10%, and 0.14 eV at most).", "host": {"name": "NbSi₂", "structure": "CrSi₂ type", "space_group": "P6_222 (180)", "r²SCAN lattice constants, Å": [4.795, 4.795, 6.582], "r²SCAN bulk modulus, GPa": 185, "supercell": "162 sites, at least 13.16 Å from their images", "formation energy, eV per atom": {"r²SCAN": -0.54, "PBEsol": -0.66, "RPBE": -0.53, "optB86b-vdW": -0.53}, "r²SCAN mean Bader charges, e": {"Nb": 0.9, "Si": -0.45}, "r²SCAN chemical potentials, in eV from the pure elements'": {"Nb-rich": {"Nb": 0.0, "Si": -0.8}, "Si-rich": {"Nb": -1.61, "Si": 0.0}}}, "values": {"migration barrier, eV": {"r²SCAN": 1.19, "PBEsol": 1.21, "RPBE": 1.14, "optB86b-vdW": 1.1}, "vacancy's formation energy, eV": {"against pure Si": {"r²SCAN": 2.43, "PBEsol": 2.77, "RPBE": 2.29, "optB86b-vdW": 2.43}, "Nb-rich": {"r²SCAN": 1.63, "PBEsol": 1.78, "RPBE": 1.5, "optB86b-vdW": 1.63}, "Si-rich": {"r²SCAN": 2.43, "PBEsol": 2.77, "RPBE": 2.29, "optB86b-vdW": 2.43}}, "activation energy with equilibrium vacancies, eV": {"Nb-rich": {"r²SCAN": 2.15, "PBEsol": 2.34, "RPBE": 2.01, "optB86b-vdW": 2.1}, "Si-rich": {"r²SCAN": 2.95, "PBEsol": 3.33, "RPBE": 2.8, "optB86b-vdW": 2.9}}, "binding energy of the lowest pair, eV": {"r²SCAN": 0.67, "PBEsol": 0.65, "RPBE": 0.64, "optB86b-vdW": 0.63}, "activation energy at a fixed concentration of vacancies, eV": {"r²SCAN": 0.52, "PBEsol": 0.56, "RPBE": 0.51, "optB86b-vdW": 0.47}, "r²SCAN binding energy of a pair 5.47 Å apart, partly with the quicker settings, eV": 0.03, "the path's highest hop that moves the guest": {"in which": "the guest moves 2.12 Å", "its top over the lowest pair, eV": {"r²SCAN": 0.91, "PBEsol": 0.84, "RPBE": 0.77, "optB86b-vdW": 0.8}}, "directions": "That barrier is for travel in all three dimensions.", "agreement": "r²SCAN, PBEsol, RPBE and optB86b-vdW put the migration barrier from 1.10 to 1.21 eV, a spread of 9% of r²SCAN's value."}, "rates": {"about": "Each is log₁₀ of a rate in s⁻¹, as ν exp(−E/kT) with that functional's energy. ν is 3.7 THz, the frequency in a sine-shaped well of the limiting hop's r²SCAN height, length and mass. That leaves out the entropy and the number of equivalent hops, which can add two or more decades, and an error of 0.1 eV is 0.75 decades at 400 °C.", "one pair's passages over the highest saddle": {"100 °C": {"r²SCAN": -3.5, "PBEsol": -3.7, "RPBE": -2.8, "optB86b-vdW": -2.3}, "400 °C": {"r²SCAN": 3.7, "PBEsol": 3.5, "RPBE": 4.0, "optB86b-vdW": 4.3}, "800 °C": {"r²SCAN": 7.0, "PBEsol": 6.9, "RPBE": 7.2, "optB86b-vdW": 7.4}}}, "the lowest form, in r²SCAN": {"form": "The guest is on a site of Si, 0.22 Å from its centre. Empty site: Si (2.3 Å from the guest).", "guest's nearest atoms' distances, Å": {"Nb": [2.65, 2.72, 2.78, 2.87, 2.92], "Si": [2.71, 2.81, 2.82, 3.0, 3.07, 3.15, 3.25]}, "guest's Bader charge, e": -0.4, "guest's Bader volume, Å³": 20.8, "guest's moment, μB": 0.0, "relaxation volume, Å³": 7.1, "atoms around the guest (x y z from it, Å)": "Nb 1.44 -0.80 2.08; Si -2.30 -1.43 -0.16; Nb -2.35 1.36 -0.26; Nb 0.14 1.36 -2.43; Si 0.08 -1.43 -2.42; Si 0.18 2.81 -0.20; Nb 0.14 -2.86 -0.19; Nb 2.58 1.36 -0.19; Si 2.64 -1.41 -0.18; Si -1.06 -2.05 2.02; Si 1.27 2.05 2.01; Si -2.20 -0.09 -2.39"}, "the highest saddle, in r²SCAN": {"on a hop in which": "an atom of Si moves 2.61 Å", "that atom's nearest atoms' distances, Å": {"Si": [2.35, 2.49], "Nb": [2.52, 2.55, 2.59, 2.8]}, "guest's nearest atoms' distances, Å": {"Nb": [2.67, 2.68, 2.78, 2.79, 2.88], "Si": [2.69, 2.7, 2.75, 2.9, 2.91, 3.17, 3.23, 3.36, 3.37]}, "guest's Bader charge, e": -0.41, "guest's Bader volume, Å³": 19.0, "guest's moment, μB": 0.0, "relaxation volume, Å³": 10.4, "atoms around the guest (x y z from it, Å)": "Nb 0.11 1.38 -2.28; Nb 1.29 -0.68 2.25; Si -1.24 0.72 2.28; Si -0.03 -1.40 -2.31; Si -2.40 -1.35 -0.03; Nb 0.04 -2.78 -0.02; Nb -2.37 1.46 0.01; Nb 2.49 1.44 -0.02; Si 0.20 2.89 0.04; Si 2.59 -1.34 0.01; Si -1.16 -1.98 2.18; Si -2.32 0.13 -2.23; Si 2.53 0.01 -2.22; Si 1.28 2.18 2.23"}, "path": {"about": "Energies here are r²SCAN's with the quicker settings, over form A, which is the lowest with the final ones. These hops can be repeated without end, and each round advances the guest by 4.15 Å along [1 -1 0] on average.", "forms": {"A": {"energy, eV": 0.0, "form": "The guest is on a site of Si, 0.22 Å from its centre. Empty site: Si (2.3 Å from the guest)."}, "B": {"energy, eV": 0.53, "form": "The guest is on a site of Si, 0.07 Å from its centre. Empty site: Si (3.1 Å from the guest)."}, "C": {"energy, eV": 0.63, "form": "The guest is on a site of Si, 0.01 Å from its centre. Empty site: Si (4.3 Å from the guest)."}, "D": {"energy, eV": 0.63, "form": "The guest is on a site of Si, 0.04 Å from its centre. Empty site: Si (4.7 Å from the guest)."}, "E": {"energy, eV": 0.18, "form": "The guest is on a site of Si, 0.21 Å from its centre. Empty site: Si (2.6 Å from the guest)."}}, "hops": [{"from": "A", "to": "B", "in which": "an atom of Si moves 2.67 Å", "top, eV": 1.0}, {"from": "B", "to": "C", "in which": "an atom of Si moves 2.57 Å", "top, eV": 1.03}, {"from": "C", "to": "D", "in which": "an atom of Si moves 2.61 Å", "top, eV": 1.18}, {"from": "D", "to": "E", "in which": "an atom of Si moves 2.32 Å", "top, eV": 1.13}, {"from": "E", "to": "E", "in which": "the guest moves 2.42 Å", "top, eV": 0.82}, {"from": "E", "to": "D", "in which": "an atom of Si moves 2.32 Å", "top, eV": 1.13}, {"from": "D", "to": "C", "in which": "an atom of Si moves 2.61 Å", "top, eV": 1.18}, {"from": "C", "to": "B", "in which": "an atom of Si moves 2.57 Å", "top, eV": 1.03}, {"from": "B", "to": "A", "in which": "an atom of Si moves 2.67 Å", "top, eV": 1.0}, {"from": "A", "to": "A", "in which": "the guest moves 2.12 Å", "top, eV": 0.91}]}, "run_times": ["r²SCAN relaxation of the perfect supercell, in our DFT code (162 atoms): 75 s on 16 vCPUs (AMD EPYC).", "r²SCAN single points at the full cutoff, on the fine mesh with a search for lower electronic states, and on the coarse mesh, in our DFT code, 10 runs (161 to 162 atoms): 33 to 44 s each on one H100.", "single points in PBEsol, RPBE, optB86b-vdW, in our DFT code, 4 runs (161 to 162 atoms): 12 to 42 s each on one H100.", "relaxations of a reference crystal or molecule in each functional, in our DFT code, 8 runs (1 to 9 atoms): 5 to 56 s each on 8 vCPUs (AMD EPYC).", "a search for forms and paths with the learned potential PET-OMat-S 1.0, which only proposes structures (161 atoms): 646 s on 8 vCPUs (AMD EPYC).", "a stretch of the search for the lowest path, which is many r²SCAN relaxations and elastic bands, in our DFT code (161 atoms): 253 s on one H100.", "a search for single sites' forms with the learned potential PET-OMat-S 1.0, which only proposes structures, 2 runs (161 to 162 atoms): 58 to 357 s each on 4 vCPUs (AMD EPYC, Intel Xeon).", "r²SCAN relaxations of one site, in our DFT code, 2 runs (161 to 162 atoms): 183 to 742 s each on 8 vCPUs (AMD EPYC, AMD EPYC 9755)."]}